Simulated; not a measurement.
{"series": "Core levels after adsorption of AlMe2(OiPr) on bare oxides", "what_changes": "the oxide", "about": "These values are gathered from the members' own records, and the series may have further members that aren't given here. A pair of members is compared in the methods that have both. The methods disagree on it if two put it in opposite orders, each by more than any stated margin, and it's otherwise too close to tell if one is within that margin. Signs are counted likewise. A percentage is null where the mean size is within the margin. Agreement between methods doesn't show that they're right.", "quantities": [{"quantity": "Al 2p3/2 binding energy from the clean face's vacuum level, in eV", "methods_and_checks": ["Plane-wave PAW DFT in VASP 6.6.1, as the difference of total energies with and without a core hole, corrected on a surface for the hole's periodic images. Each functional takes the same structure, which r²SCAN+rVV10 in our DFT code relaxed, mostly from a learned potential's proposal. Each element's binding energies are tied to one measured line, so the functionals' agreement on their size shows little, and it's their changes between members that test them. The runs have a frozen core, and on our test molecules r²SCAN's 2p shifts of Al, Si, P and S were on average 6 to 7% larger than all-electron PySCF's, by up to 0.6 eV, and some metals' were off by as large a share or more. A small shift whose initial- and final-state parts nearly cancel can be off by a larger one. A member with unlike atoms of an element gives the sort that its note names. Unless the quantity names an element, that atom can be of another element from one member to the next, as the one that binds comes first. Outside metals each face has its own zero, its vacuum level, so a change of binding energy between faces includes that of their potentials, and spectra wouldn't show it as it stands. Members can differ in their site and coverage, and their own records have the known errors."], "members": [{"member": "bare MgO(100)", "note": "2p3/2 of Al in AlMe2(OiPr), bonded to O and 2 C, and to O of the surface; its sort is unchecked against measurements", "r²SCAN": 77.28, "HSE06": 77.16, "PBEsol": 77.19}, {"member": "bare α-Al₂O₃(0001)", "note": "2p3/2 of Al in AlMe2(OiPr), bonded to O and 2 C, and to 3 O of the surface; its sort is unchecked against measurements", "r²SCAN": 79.93, "HSE06": 79.87, "PBEsol": 79.67}, {"member": "bare α-quartz SiO₂(0001), closed by siloxane bridges", "note": "2p3/2 of Al in AlMe2(OiPr), bonded to O and 2 C, and to O of the surface; its sort is unchecked against measurements", "r²SCAN": 79.37, "HSE06": 79.34, "PBEsol": 79.24}, {"member": "bare anatase TiO₂(101)", "note": "2p3/2 of Al in AlMe2(OiPr), bonded to O and 2 C, and to O of the surface; its sort is unchecked against measurements", "r²SCAN": 78.42, "HSE06": 78.39, "PBEsol": 78.3}, {"member": "bare monoclinic ZrO₂(-111)", "note": "2p3/2 of Al in AlMe2(OiPr), bonded to O and 2 C, and to O of the surface; its sort is unchecked against measurements", "r²SCAN": 78.3, "HSE06": 78.26, "PBEsol": 78.2}, {"member": "bare monoclinic HfO₂(-111)", "note": "2p3/2 of Al in AlMe2(OiPr), bonded to O and 2 C, and to O of the surface; its sort is unchecked against measurements", "r²SCAN": 78.27, "HSE06": 78.22, "PBEsol": 78.17}], "agreement": {"margin": 0.1, "all methods": {"on_each_member's_sign": {"agree": 6, "disagree": 0}, "on_each_pair's_order": {"agree": 13, "disagree": 0, "too_close_to_tell": 2}}, "HSE06 against r²SCAN": {"on_each_member's_sign": {"agree": 6, "disagree": 0}, "on_each_pair's_order": {"agree": 14, "disagree": 0, "too_close_to_tell": 1}, "mean_difference": -0.055, "mean_absolute_difference_as_percent_of_the_mean_size": 0.1, "mean_absolute_difference_in_changes_between_members_as_percent_of_their_mean_size": 3.3}, "PBEsol against r²SCAN": {"on_each_member's_sign": {"agree": 6, "disagree": 0}, "on_each_pair's_order": {"agree": 13, "disagree": 0, "too_close_to_tell": 2}, "mean_difference": -0.133, "mean_absolute_difference_as_percent_of_the_mean_size": 0.2, "mean_absolute_difference_in_changes_between_members_as_percent_of_their_mean_size": 5.8}}}, {"quantity": "shift from free AlMe2(OiPr)'s Al bonded to O and 2 C, in eV", "methods_and_checks": ["Plane-wave PAW DFT in VASP 6.6.1, as the difference of total energies with and without a core hole, corrected on a surface for the hole's periodic images. Each functional takes the same structure, which r²SCAN+rVV10 in our DFT code relaxed, mostly from a learned potential's proposal. Each element's binding energies are tied to one measured line, so the functionals' agreement on their size shows little, and it's their changes between members that test them. The runs have a frozen core, and on our test molecules r²SCAN's 2p shifts of Al, Si, P and S were on average 6 to 7% larger than all-electron PySCF's, by up to 0.6 eV, and some metals' were off by as large a share or more. A small shift whose initial- and final-state parts nearly cancel can be off by a larger one. A member with unlike atoms of an element gives the sort that its note names. Unless the quantity names an element, that atom can be of another element from one member to the next, as the one that binds comes first. Outside metals each face has its own zero, its vacuum level, so a change of binding energy between faces includes that of their potentials, and spectra wouldn't show it as it stands. Members can differ in their site and coverage, and their own records have the known errors."], "members": [{"member": "bare MgO(100)", "note": "2p3/2 of Al in AlMe2(OiPr), bonded to O and 2 C, and to O of the surface; counted from free AlMe2(OiPr)'s Al bonded to O and 2 C; its sort is unchecked against measurements", "r²SCAN": -2.16, "HSE06": -2.27, "PBEsol": -2.18}, {"member": "bare α-Al₂O₃(0001)", "note": "2p3/2 of Al in AlMe2(OiPr), bonded to O and 2 C, and to 3 O of the surface; counted from free AlMe2(OiPr)'s Al bonded to O and 2 C; its sort is unchecked against measurements", "r²SCAN": 0.49, "HSE06": 0.44, "PBEsol": 0.3}, {"member": "bare α-quartz SiO₂(0001), closed by siloxane bridges", "note": "2p3/2 of Al in AlMe2(OiPr), bonded to O and 2 C, and to O of the surface; counted from free AlMe2(OiPr)'s Al bonded to O and 2 C; its sort is unchecked against measurements", "r²SCAN": -0.07, "HSE06": -0.09, "PBEsol": -0.14}, {"member": "bare anatase TiO₂(101)", "note": "2p3/2 of Al in AlMe2(OiPr), bonded to O and 2 C, and to O of the surface; counted from free AlMe2(OiPr)'s Al bonded to O and 2 C; its sort is unchecked against measurements", "r²SCAN": -1.02, "HSE06": -1.04, "PBEsol": -1.08}, {"member": "bare monoclinic ZrO₂(-111)", "note": "2p3/2 of Al in AlMe2(OiPr), bonded to O and 2 C, and to O of the surface; counted from free AlMe2(OiPr)'s Al bonded to O and 2 C; its sort is unchecked against measurements", "r²SCAN": -1.13, "HSE06": -1.17, "PBEsol": -1.18}, {"member": "bare monoclinic HfO₂(-111)", "note": "2p3/2 of Al in AlMe2(OiPr), bonded to O and 2 C, and to O of the surface; counted from free AlMe2(OiPr)'s Al bonded to O and 2 C; its sort is unchecked against measurements", "r²SCAN": -1.17, "HSE06": -1.21, "PBEsol": -1.2}], "agreement": {"margin": 0.1, "all methods": {"on_each_member's_sign": {"agree": 5, "disagree": 0, "too_close_to_tell": 1}, "on_each_pair's_order": {"agree": 13, "disagree": 0, "too_close_to_tell": 2}}, "HSE06 against r²SCAN": {"on_each_member's_sign": {"agree": 5, "disagree": 0, "too_close_to_tell": 1}, "on_each_pair's_order": {"agree": 14, "disagree": 0, "too_close_to_tell": 1}, "mean_difference": -0.0467, "mean_absolute_difference_as_percent_of_the_mean_size": 4.6, "mean_absolute_difference_in_changes_between_members_as_percent_of_their_mean_size": 3.2}, "PBEsol against r²SCAN": {"on_each_member's_sign": {"agree": 5, "disagree": 0, "too_close_to_tell": 1}, "on_each_pair's_order": {"agree": 13, "disagree": 0, "too_close_to_tell": 2}, "mean_difference": -0.07, "mean_absolute_difference_as_percent_of_the_mean_size": 7.0, "mean_absolute_difference_in_changes_between_members_as_percent_of_their_mean_size": 5.9}}}, {"quantity": "O 1s binding energy from the clean face's vacuum level, in eV", "methods_and_checks": ["Plane-wave PAW DFT in VASP 6.6.1, as the difference of total energies with and without a core hole, corrected on a surface for the hole's periodic images. Each functional takes the same structure, which r²SCAN+rVV10 in our DFT code relaxed, mostly from a learned potential's proposal. Each element's binding energies are tied to one measured line, so the functionals' agreement on their size shows little, and it's their changes between members that test them. The runs have a frozen core, and on our test molecules r²SCAN's 2p shifts of Al, Si, P and S were on average 6 to 7% larger than all-electron PySCF's, by up to 0.6 eV, and some metals' were off by as large a share or more. A small shift whose initial- and final-state parts nearly cancel can be off by a larger one. A member with unlike atoms of an element gives the sort that its note names. Unless the quantity names an element, that atom can be of another element from one member to the next, as the one that binds comes first. Outside metals each face has its own zero, its vacuum level, so a change of binding energy between faces includes that of their potentials, and spectra wouldn't show it as it stands. Members can differ in their site and coverage, and their own records have the known errors."], "members": [{"member": "bare MgO(100)", "note": "1s of O in AlMe2(OiPr), bonded to C and Al, and to Mg of the surface; its sort is unchecked against measurements", "r²SCAN": 535.64, "HSE06": 535.55, "PBEsol": 535.75}, {"member": "bare α-Al₂O₃(0001)", "note": "1s of O in AlMe2(OiPr), bonded to C and Al, and to Al of the surface; its sort is unchecked against measurements", "r²SCAN": 537.42, "HSE06": 537.38, "PBEsol": 537.52}, {"member": "bare α-quartz SiO₂(0001), closed by siloxane bridges", "note": "1s of O in AlMe2(OiPr), bonded to C and Al, and to Si of the surface; its sort is unchecked against measurements", "r²SCAN": 537.95, "HSE06": 537.94, "PBEsol": 538.03}, {"member": "bare anatase TiO₂(101)", "note": "1s of O in AlMe2(OiPr), bonded to C and Al, and to Ti of the surface; its sort is unchecked against measurements", "r²SCAN": 536.79, "HSE06": 536.8, "PBEsol": 536.86}, {"member": "bare monoclinic ZrO₂(-111)", "note": "1s of O in AlMe2(OiPr), bonded to C and Al, and to Zr of the surface; its sort is unchecked against measurements", "r²SCAN": 536.87, "HSE06": 536.86, "PBEsol": 536.96}, {"member": "bare monoclinic HfO₂(-111)", "note": "1s of O in AlMe2(OiPr), bonded to C and Al, and to Hf of the surface; its sort is unchecked against measurements", "r²SCAN": 536.95, "HSE06": 536.92, "PBEsol": 537.03}], "agreement": {"margin": 0.1, "all methods": {"on_each_member's_sign": {"agree": 6, "disagree": 0}, "on_each_pair's_order": {"agree": 13, "disagree": 0, "too_close_to_tell": 2}}, "HSE06 against r²SCAN": {"on_each_member's_sign": {"agree": 6, "disagree": 0}, "on_each_pair's_order": {"agree": 13, "disagree": 0, "too_close_to_tell": 2}, "mean_difference": -0.0283, "mean_absolute_difference_as_percent_of_the_mean_size": 0.0, "mean_absolute_difference_in_changes_between_members_as_percent_of_their_mean_size": 4.5}, "PBEsol against r²SCAN": {"on_each_member's_sign": {"agree": 6, "disagree": 0}, "on_each_pair's_order": {"agree": 13, "disagree": 0, "too_close_to_tell": 2}, "mean_difference": 0.0883, "mean_absolute_difference_as_percent_of_the_mean_size": 0.0, "mean_absolute_difference_in_changes_between_members_as_percent_of_their_mean_size": 2.0}}}, {"quantity": "shift from free AlMe2(OiPr)'s O bonded to C and Al, in eV", "methods_and_checks": ["Plane-wave PAW DFT in VASP 6.6.1, as the difference of total energies with and without a core hole, corrected on a surface for the hole's periodic images. Each functional takes the same structure, which r²SCAN+rVV10 in our DFT code relaxed, mostly from a learned potential's proposal. Each element's binding energies are tied to one measured line, so the functionals' agreement on their size shows little, and it's their changes between members that test them. The runs have a frozen core, and on our test molecules r²SCAN's 2p shifts of Al, Si, P and S were on average 6 to 7% larger than all-electron PySCF's, by up to 0.6 eV, and some metals' were off by as large a share or more. A small shift whose initial- and final-state parts nearly cancel can be off by a larger one. A member with unlike atoms of an element gives the sort that its note names. Unless the quantity names an element, that atom can be of another element from one member to the next, as the one that binds comes first. Outside metals each face has its own zero, its vacuum level, so a change of binding energy between faces includes that of their potentials, and spectra wouldn't show it as it stands. Members can differ in their site and coverage, and their own records have the known errors."], "members": [{"member": "bare MgO(100)", "note": "1s of O in AlMe2(OiPr), bonded to C and Al, and to Mg of the surface; counted from free AlMe2(OiPr)'s O bonded to C and Al; its sort is unchecked against measurements", "r²SCAN": -1.15, "HSE06": -1.2, "PBEsol": -1.17}, {"member": "bare α-Al₂O₃(0001)", "note": "1s of O in AlMe2(OiPr), bonded to C and Al, and to Al of the surface; counted from free AlMe2(OiPr)'s O bonded to C and Al; its sort is unchecked against measurements", "r²SCAN": 0.62, "HSE06": 0.63, "PBEsol": 0.6}, {"member": "bare α-quartz SiO₂(0001), closed by siloxane bridges", "note": "1s of O in AlMe2(OiPr), bonded to C and Al, and to Si of the surface; counted from free AlMe2(OiPr)'s O bonded to C and Al; its sort is unchecked against measurements", "r²SCAN": 1.15, "HSE06": 1.2, "PBEsol": 1.11}, {"member": "bare anatase TiO₂(101)", "note": "1s of O in AlMe2(OiPr), bonded to C and Al, and to Ti of the surface; counted from free AlMe2(OiPr)'s O bonded to C and Al; its sort is unchecked against measurements", "r²SCAN": -0.01, "HSE06": 0.06, "PBEsol": -0.06}, {"member": "bare monoclinic ZrO₂(-111)", "note": "1s of O in AlMe2(OiPr), bonded to C and Al, and to Zr of the surface; counted from free AlMe2(OiPr)'s O bonded to C and Al; its sort is unchecked against measurements", "r²SCAN": 0.07, "HSE06": 0.11, "PBEsol": 0.04}, {"member": "bare monoclinic HfO₂(-111)", "note": "1s of O in AlMe2(OiPr), bonded to C and Al, and to Hf of the surface; counted from free AlMe2(OiPr)'s O bonded to C and Al; its sort is unchecked against measurements", "r²SCAN": 0.15, "HSE06": 0.18, "PBEsol": 0.11}], "agreement": {"margin": 0.1, "all methods": {"on_each_member's_sign": {"agree": 4, "disagree": 0, "too_close_to_tell": 2}, "on_each_pair's_order": {"agree": 13, "disagree": 0, "too_close_to_tell": 2}}, "HSE06 against r²SCAN": {"on_each_member's_sign": {"agree": 4, "disagree": 0, "too_close_to_tell": 2}, "on_each_pair's_order": {"agree": 13, "disagree": 0, "too_close_to_tell": 2}, "mean_difference": 0.025, "mean_absolute_difference_as_percent_of_the_mean_size": 7.9, "mean_absolute_difference_in_changes_between_members_as_percent_of_their_mean_size": 5.4}, "PBEsol against r²SCAN": {"on_each_member's_sign": {"agree": 4, "disagree": 0, "too_close_to_tell": 2}, "on_each_pair's_order": {"agree": 13, "disagree": 0, "too_close_to_tell": 2}, "mean_difference": -0.0333, "mean_absolute_difference_as_percent_of_the_mean_size": 6.3, "mean_absolute_difference_in_changes_between_members_as_percent_of_their_mean_size": 1.6}}}, {"quantity": "C 1s binding energy from the clean face's vacuum level, in eV", "methods_and_checks": ["Plane-wave PAW DFT in VASP 6.6.1, as the difference of total energies with and without a core hole, corrected on a surface for the hole's periodic images. Each functional takes the same structure, which r²SCAN+rVV10 in our DFT code relaxed, mostly from a learned potential's proposal. Each element's binding energies are tied to one measured line, so the functionals' agreement on their size shows little, and it's their changes between members that test them. The runs have a frozen core, and on our test molecules r²SCAN's 2p shifts of Al, Si, P and S were on average 6 to 7% larger than all-electron PySCF's, by up to 0.6 eV, and some metals' were off by as large a share or more. A small shift whose initial- and final-state parts nearly cancel can be off by a larger one. A member with unlike atoms of an element gives the sort that its note names. Unless the quantity names an element, that atom can be of another element from one member to the next, as the one that binds comes first. Outside metals each face has its own zero, its vacuum level, so a change of binding energy between faces includes that of their potentials, and spectra wouldn't show it as it stands. Members can differ in their site and coverage, and their own records have the known errors."], "members": [{"member": "bare MgO(100)", "note": "1s of C in AlMe2(OiPr), bonded to 3 H and Al; its sort is unchecked against measurements", "r²SCAN": 287.97, "HSE06": 287.96, "PBEsol": 288.04}, {"member": "bare α-Al₂O₃(0001)", "note": "1s of C in AlMe2(OiPr), bonded to 3 H and Al, and to Al of the surface; its sort is unchecked against measurements", "r²SCAN": 289.51, "HSE06": 289.53, "PBEsol": 289.59}, {"member": "bare α-quartz SiO₂(0001), closed by siloxane bridges", "note": "1s of C in AlMe2(OiPr), bonded to H, O and 2 C; its sort is unchecked against measurements", "r²SCAN": 292.25, "HSE06": 292.32, "PBEsol": 292.24}, {"member": "bare anatase TiO₂(101)", "note": "1s of C in AlMe2(OiPr), bonded to 3 H and Al; its sort is unchecked against measurements", "r²SCAN": 288.43, "HSE06": 288.49, "PBEsol": 288.52}, {"member": "bare monoclinic ZrO₂(-111)", "note": "1s of C in AlMe2(OiPr), bonded to H, O and 2 C; its sort is unchecked against measurements", "r²SCAN": 291.57, "HSE06": 291.64, "PBEsol": 291.56}, {"member": "bare monoclinic HfO₂(-111)", "note": "1s of C in AlMe2(OiPr), bonded to 3 H and Al, and to Hf of the surface; its sort is unchecked against measurements", "r²SCAN": 288.75, "HSE06": 288.8, "PBEsol": 288.83}]}, {"quantity": "shift from free AlMe2(OiPr)'s C bonded to 3 H and Al, in eV", "methods_and_checks": ["Plane-wave PAW DFT in VASP 6.6.1, as the difference of total energies with and without a core hole, corrected on a surface for the hole's periodic images. Each functional takes the same structure, which r²SCAN+rVV10 in our DFT code relaxed, mostly from a learned potential's proposal. Each element's binding energies are tied to one measured line, so the functionals' agreement on their size shows little, and it's their changes between members that test them. The runs have a frozen core, and on our test molecules r²SCAN's 2p shifts of Al, Si, P and S were on average 6 to 7% larger than all-electron PySCF's, by up to 0.6 eV, and some metals' were off by as large a share or more. A small shift whose initial- and final-state parts nearly cancel can be off by a larger one. A member with unlike atoms of an element gives the sort that its note names. Unless the quantity names an element, that atom can be of another element from one member to the next, as the one that binds comes first. Outside metals each face has its own zero, its vacuum level, so a change of binding energy between faces includes that of their potentials, and spectra wouldn't show it as it stands. Members can differ in their site and coverage, and their own records have the known errors."], "members": [{"member": "bare MgO(100)", "note": "1s of C in AlMe2(OiPr), bonded to 3 H and Al; counted from free AlMe2(OiPr)'s C bonded to 3 H and Al; its sort is unchecked against measurements", "r²SCAN": -1.61, "HSE06": -1.66, "PBEsol": -1.64}, {"member": "bare α-Al₂O₃(0001)", "note": "1s of C in AlMe2(OiPr), bonded to 3 H and Al, and to Al of the surface; counted from free AlMe2(OiPr)'s C bonded to 3 H and Al; its sort is unchecked against measurements", "r²SCAN": -0.07, "HSE06": -0.09, "PBEsol": -0.08}, {"member": "bare α-quartz SiO₂(0001), closed by siloxane bridges", "note": "1s of C in AlMe2(OiPr), bonded to 3 H and Al; counted from free AlMe2(OiPr)'s C bonded to 3 H and Al; its sort is unchecked against measurements", "r²SCAN": -0.56, "HSE06": -0.56, "PBEsol": -0.61}, {"member": "bare anatase TiO₂(101)", "note": "1s of C in AlMe2(OiPr), bonded to 3 H and Al; counted from free AlMe2(OiPr)'s C bonded to 3 H and Al; its sort is unchecked against measurements", "r²SCAN": -1.14, "HSE06": -1.13, "PBEsol": -1.15}, {"member": "bare monoclinic ZrO₂(-111)", "note": "1s of C in AlMe2(OiPr), bonded to 3 H and Al; counted from free AlMe2(OiPr)'s C bonded to 3 H and Al; its sort is unchecked against measurements", "r²SCAN": -1.01, "HSE06": -1.0, "PBEsol": -1.04}, {"member": "bare monoclinic HfO₂(-111)", "note": "1s of C in AlMe2(OiPr), bonded to 3 H and Al, and to Hf of the surface; counted from free AlMe2(OiPr)'s C bonded to 3 H and Al; its sort is unchecked against measurements", "r²SCAN": -0.78, "HSE06": -0.77, "PBEsol": -0.81}], "agreement": {"margin": 0.1, "all methods": {"on_each_member's_sign": {"agree": 5, "disagree": 0, "too_close_to_tell": 1}, "on_each_pair's_order": {"agree": 15, "disagree": 0}}, "HSE06 against r²SCAN": {"on_each_member's_sign": {"agree": 5, "disagree": 0, "too_close_to_tell": 1}, "on_each_pair's_order": {"agree": 15, "disagree": 0}, "mean_difference": -0.00667, "mean_absolute_difference_as_percent_of_the_mean_size": 1.9, "mean_absolute_difference_in_changes_between_members_as_percent_of_their_mean_size": 4.1}, "PBEsol against r²SCAN": {"on_each_member's_sign": {"agree": 5, "disagree": 0, "too_close_to_tell": 1}, "on_each_pair's_order": {"agree": 15, "disagree": 0}, "mean_difference": -0.0267, "mean_absolute_difference_as_percent_of_the_mean_size": 3.1, "mean_absolute_difference_in_changes_between_members_as_percent_of_their_mean_size": 2.7}}}, {"quantity": "shift from free AlMe2(OiPr)'s C bonded to H, O and 2 C, in eV", "methods_and_checks": ["Plane-wave PAW DFT in VASP 6.6.1, as the difference of total energies with and without a core hole, corrected on a surface for the hole's periodic images. Each functional takes the same structure, which r²SCAN+rVV10 in our DFT code relaxed, mostly from a learned potential's proposal. Each element's binding energies are tied to one measured line, so the functionals' agreement on their size shows little, and it's their changes between members that test them. The runs have a frozen core, and on our test molecules r²SCAN's 2p shifts of Al, Si, P and S were on average 6 to 7% larger than all-electron PySCF's, by up to 0.6 eV, and some metals' were off by as large a share or more. A small shift whose initial- and final-state parts nearly cancel can be off by a larger one. A member with unlike atoms of an element gives the sort that its note names. Unless the quantity names an element, that atom can be of another element from one member to the next, as the one that binds comes first. Outside metals each face has its own zero, its vacuum level, so a change of binding energy between faces includes that of their potentials, and spectra wouldn't show it as it stands. Members can differ in their site and coverage, and their own records have the known errors."], "members": [{"member": "bare MgO(100)", "note": "1s of C in AlMe2(OiPr), bonded to H, O and 2 C; counted from free AlMe2(OiPr)'s C bonded to H, O and 2 C; its sort is unchecked against measurements", "r²SCAN": -0.92, "HSE06": -0.96, "PBEsol": -0.95}, {"member": "bare α-Al₂O₃(0001)", "note": "1s of C in AlMe2(OiPr), bonded to H, O and 2 C; counted from free AlMe2(OiPr)'s C bonded to H, O and 2 C; its sort is unchecked against measurements", "r²SCAN": 0.14, "HSE06": 0.15, "PBEsol": 0.12}, {"member": "bare α-quartz SiO₂(0001), closed by siloxane bridges", "note": "1s of C in AlMe2(OiPr), bonded to H, O and 2 C; counted from free AlMe2(OiPr)'s C bonded to H, O and 2 C; its sort is unchecked against measurements", "r²SCAN": 0.35, "HSE06": 0.38, "PBEsol": 0.3}, {"member": "bare anatase TiO₂(101)", "note": "1s of C in AlMe2(OiPr), bonded to H, O and 2 C; counted from free AlMe2(OiPr)'s C bonded to H, O and 2 C; its sort is unchecked against measurements", "r²SCAN": -0.35, "HSE06": -0.31, "PBEsol": -0.39}, {"member": "bare monoclinic ZrO₂(-111)", "note": "1s of C in AlMe2(OiPr), bonded to H, O and 2 C; counted from free AlMe2(OiPr)'s C bonded to H, O and 2 C; its sort is unchecked against measurements", "r²SCAN": -0.33, "HSE06": -0.3, "PBEsol": -0.38}, {"member": "bare monoclinic HfO₂(-111)", "note": "1s of C in AlMe2(OiPr), bonded to H, O and 2 C; counted from free AlMe2(OiPr)'s C bonded to H, O and 2 C; its sort is unchecked against measurements", "r²SCAN": -0.06, "HSE06": -0.04, "PBEsol": -0.13}], "agreement": {"margin": 0.1, "all methods": {"on_each_member's_sign": {"agree": 5, "disagree": 0, "too_close_to_tell": 1}, "on_each_pair's_order": {"agree": 14, "disagree": 0, "too_close_to_tell": 1}}, "HSE06 against r²SCAN": {"on_each_member's_sign": {"agree": 5, "disagree": 0, "too_close_to_tell": 1}, "on_each_pair's_order": {"agree": 14, "disagree": 0, "too_close_to_tell": 1}, "mean_difference": 0.015, "mean_absolute_difference_as_percent_of_the_mean_size": 7.9, "mean_absolute_difference_in_changes_between_members_as_percent_of_their_mean_size": 5.8}, "PBEsol against r²SCAN": {"on_each_member's_sign": {"agree": 5, "disagree": 0, "too_close_to_tell": 1}, "on_each_pair's_order": {"agree": 14, "disagree": 0, "too_close_to_tell": 1}, "mean_difference": -0.0433, "mean_absolute_difference_as_percent_of_the_mean_size": 12.1, "mean_absolute_difference_in_changes_between_members_as_percent_of_their_mean_size": 4.0}}}, {"quantity": "shift from free AlMe2(OiPr)'s C bonded to 3 H and C, in eV", "methods_and_checks": ["Plane-wave PAW DFT in VASP 6.6.1, as the difference of total energies with and without a core hole, corrected on a surface for the hole's periodic images. Each functional takes the same structure, which r²SCAN+rVV10 in our DFT code relaxed, mostly from a learned potential's proposal. Each element's binding energies are tied to one measured line, so the functionals' agreement on their size shows little, and it's their changes between members that test them. The runs have a frozen core, and on our test molecules r²SCAN's 2p shifts of Al, Si, P and S were on average 6 to 7% larger than all-electron PySCF's, by up to 0.6 eV, and some metals' were off by as large a share or more. A small shift whose initial- and final-state parts nearly cancel can be off by a larger one. A member with unlike atoms of an element gives the sort that its note names. Unless the quantity names an element, that atom can be of another element from one member to the next, as the one that binds comes first. Outside metals each face has its own zero, its vacuum level, so a change of binding energy between faces includes that of their potentials, and spectra wouldn't show it as it stands. Members can differ in their site and coverage, and their own records have the known errors."], "members": [{"member": "bare MgO(100)", "note": "1s of C in AlMe2(OiPr), bonded to 3 H and C; counted from free AlMe2(OiPr)'s C bonded to 3 H and C; its sort is unchecked against measurements", "r²SCAN": -0.99, "HSE06": -1.0, "PBEsol": -1.02}, {"member": "bare α-Al₂O₃(0001)", "note": "1s of C in AlMe2(OiPr), bonded to 3 H and C; counted from free AlMe2(OiPr)'s C bonded to 3 H and C; its sort is unchecked against measurements", "r²SCAN": -0.26, "HSE06": -0.26, "PBEsol": -0.3}, {"member": "bare α-quartz SiO₂(0001), closed by siloxane bridges", "note": "1s of C in AlMe2(OiPr), bonded to 3 H and C; counted from free AlMe2(OiPr)'s C bonded to 3 H and C; its sort is unchecked against measurements", "r²SCAN": 0.27, "HSE06": 0.29, "PBEsol": 0.21}, {"member": "bare anatase TiO₂(101)", "note": "1s of C in AlMe2(OiPr), bonded to 3 H and C; counted from free AlMe2(OiPr)'s C bonded to 3 H and C; its sort is unchecked against measurements", "r²SCAN": -0.55, "HSE06": -0.53, "PBEsol": -0.59}, {"member": "bare monoclinic ZrO₂(-111)", "note": "1s of C in AlMe2(OiPr), bonded to 3 H and C; counted from free AlMe2(OiPr)'s C bonded to 3 H and C; its sort is unchecked against measurements", "r²SCAN": -0.54, "HSE06": -0.53, "PBEsol": -0.58}, {"member": "bare monoclinic HfO₂(-111)", "note": "1s of C in AlMe2(OiPr), bonded to 3 H and C; counted from free AlMe2(OiPr)'s C bonded to 3 H and C; its sort is unchecked against measurements", "r²SCAN": -0.37, "HSE06": -0.36, "PBEsol": -0.42}], "agreement": {"margin": 0.1, "all methods": {"on_each_member's_sign": {"agree": 6, "disagree": 0}, "on_each_pair's_order": {"agree": 13, "disagree": 0, "too_close_to_tell": 2}}, "HSE06 against r²SCAN": {"on_each_member's_sign": {"agree": 6, "disagree": 0}, "on_each_pair's_order": {"agree": 13, "disagree": 0, "too_close_to_tell": 2}, "mean_difference": 0.00833, "mean_absolute_difference_as_percent_of_the_mean_size": 2.3, "mean_absolute_difference_in_changes_between_members_as_percent_of_their_mean_size": 2.9}, "PBEsol against r²SCAN": {"on_each_member's_sign": {"agree": 6, "disagree": 0}, "on_each_pair's_order": {"agree": 14, "disagree": 0, "too_close_to_tell": 1}, "mean_difference": -0.0433, "mean_absolute_difference_as_percent_of_the_mean_size": 8.7, "mean_absolute_difference_in_changes_between_members_as_percent_of_their_mean_size": 2.5}}}, {"quantity": "shift from the substrate's own line, of a surface atom that the species has changed, in eV", "methods_and_checks": ["Plane-wave PAW DFT in VASP 6.6.1, as the difference of total energies with and without a core hole, corrected on a surface for the hole's periodic images. Each functional takes the same structure, which r²SCAN+rVV10 in our DFT code relaxed, mostly from a learned potential's proposal. Each element's binding energies are tied to one measured line, so the functionals' agreement on their size shows little, and it's their changes between members that test them. The runs have a frozen core, and on our test molecules r²SCAN's 2p shifts of Al, Si, P and S were on average 6 to 7% larger than all-electron PySCF's, by up to 0.6 eV, and some metals' were off by as large a share or more. A small shift whose initial- and final-state parts nearly cancel can be off by a larger one. A member with unlike atoms of an element gives the sort that its note names. Unless the quantity names an element, that atom can be of another element from one member to the next, as the one that binds comes first. Outside metals each face has its own zero, its vacuum level, so a change of binding energy between faces includes that of their potentials, and spectra wouldn't show it as it stands. Members can differ in their site and coverage, and their own records have the known errors."], "members": [{"member": "bare MgO(100)", "note": "2p3/2 of surface Mg bonded to 5 O, and to O of the species; its sort is unchecked against measurements", "r²SCAN": 0.38, "HSE06": 0.42, "PBEsol": 0.38}, {"member": "bare α-Al₂O₃(0001)", "note": "1s of surface O bonded to 3 Al, and to Al of the species; its sort is unchecked against measurements", "r²SCAN": 0.87, "HSE06": 0.89, "PBEsol": 0.84}, {"member": "bare α-quartz SiO₂(0001), closed by siloxane bridges", "note": "2p3/2 of surface Si bonded to 4 O, and to O of the species; its sort is unchecked against measurements", "r²SCAN": 0.1, "HSE06": 0.1, "PBEsol": 0.07}, {"member": "bare anatase TiO₂(101)", "note": "2p3/2 of surface Ti bonded to 5 O, and to O of the species; its own record has a doubt; its sort is unchecked against measurements. Its energy was slow to settle, probably as electrons drifted into a level that the hole pulls down, so every functional's value may include some or all of that transfer.", "HSE06": -0.01, "PBEsol": -0.02}, {"member": "bare monoclinic ZrO₂(-111)", "note": "3d5/2 of surface Zr bonded to 6 O, and to O of the species; its sort is unchecked against measurements", "r²SCAN": 0.06, "HSE06": 0.08, "PBEsol": 0.02}, {"member": "bare monoclinic HfO₂(-111)", "note": "4f7/2 of surface Hf bonded to 6 O, and to O of the species; its sort is unchecked against measurements", "r²SCAN": 0.06, "HSE06": 0.08, "PBEsol": 0.04}]}]}